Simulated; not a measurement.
{"formula": "Li11Co2O8", "space_group": "Pmm2", "property": "relaxed structure and formation energy", "method": {"name": "r²SCAN+U (U = 2.3 eV on Co)", "program": "dft", "known_error": "On oxides and halides with a U in our tests, it missed measured formation enthalpies by 0.03 eV per atom and volumes by 1% on average. Its competing phases and elements may have used any of our builds. Put on one zero, their energies agreed within 0.13 meV per atom in nine of ten, but about one magnetic run in fifty ended in another state."}, "notes": ["A learned potential took the relaxation's first steps, and DFT finished it. No distortion of lower symmetry was looked for, except any that an order of spins or orbitals brings, so the crystal may be unstable against one.", "The hull is built from a list of measured and predicted phases of these elements, in the same method. Most of those were relaxed by a learned potential and then loosely by DFT, which in a few left the potential's cell as it was.", "The energies of the metals with a U, and of O₂, F₂ and Cl₂, each have a shift that is fitted to measured formation enthalpies.", "A label such as Li1 counts that element's sites, in the structure's order.", "The formation energy is relative to bcc Li, Co's fitted energy and O₂'s fitted energy.", "Its gap is called direct or indirect in the zone of the magnetic cell, which is twice as large as the crystal's primitive cell and folds its bands.", "In our tests on oxides, the gap in r²SCAN with a U missed measured ones by 0.5 eV on average, and was about as often too wide as too narrow.", "r²SCAN+U can choose the wrong magnetic order, or give one to a crystal that really has none."], "caution": "Some of these results are doubtful; see the notes after them.", "structure": {"cell": {"a": 6.45, "b": 6.488, "c": 4.631}, "sites": [["Li", "1a", 0, 0, 0], ["Li", "1a", 0, 0, 0.4899], ["Li", "1d", 0.5, 0.5, 0.5997], ["Li", "4i", 0.2464, 0.297, 0.0383], ["Li", "4i", 0.2869, 0.2119, 0.5368], ["Co", "1b", 0, 0.5, 0.5458], ["Co", "1c", 0.5, 0, 0.0347], ["O", "2e", 0.2362, 0, 0.2564], ["O", "2f", 0.2494, 0.5, 0.3526], ["O", "2g", 0, 0.2447, 0.7535], ["O", "2h", 0.5, 0.2536, 0.8077]], "relaxed_in": "r²SCAN+U (U = 2.3 eV on Co)", "before_relaxation": {"source": "a calculated one from the Open Quantum Materials Database", "space_group": "Pmm2", "cell": {"a": 6.46, "b": 6.493, "c": 4.633}, "sites": [["Li", "1a", 0, 0, 0], ["Li", "1a", 0, 0, 0.4925], ["Li", "1d", 0.5, 0.5, 0.6021], ["Li", "4i", 0.2435, 0.2957, 0.041], ["Li", "4i", 0.2863, 0.2122, 0.5383], ["Co", "1b", 0, 0.5, 0.5487], ["Co", "1c", 0.5, 0, 0.036], ["O", "2e", 0.2355, 0, 0.2557], ["O", "2f", 0.249, 0.5, 0.3535], ["O", "2g", 0, 0.2448, 0.7561], ["O", "2h", 0.5, 0.254, 0.8117]]}}, "values": {"formation_energy_eV_per_atom": -1.866, "energy_above_hull_meV_per_atom": 35, "band_gap_eV": 1.02, "gap_is_direct": false, "least_direct_gap_eV": 1.06, "density_g_per_cm3": 2.76, "volume_Å3_per_atom": 9.23, "magnetic_order": "antiferromagnetic", "kind_of_order_is_decided_in_this_method": false, "net_moment_μB_per_formula_unit": 0.0, "dimensions_of_bonding": 3, "is_polar": true, "nearest_neighbours_Å": {"Co–O": 1.84, "Li–O": 1.87}, "neighbours": {"Li1, Li2 and Li3": "4 O at 1.87 to 2.00 Å [LiO₄ tetrahedron, angles 104 to 118°]", "Li4": "4 O at 1.96 to 2.18 Å [LiO₄, with angles of 97 to 126°]", "Li5": "4 O at 1.88 to 2.12 Å [LiO₄, with angles of 90 to 133°]", "Co1": "4 O (2 at 1.84 and 2 at 1.92 Å) [CoO₄ tetrahedron, angles 104 to 122°]", "Co2": "4 O (2 at 1.95 and 2 at 1.99 Å) [CoO₄ tetrahedron, angles 106 to 118°]", "O1": "6 Li (4 at 1.87 to 1.93 and 2 at 2.18 Å) and 1 Co at 1.99 Å", "O2": "1 Co at 1.84 Å and 5 Li (2 at 1.96, 1 at 1.98 and 2 at 2.07 Å)", "O3": "1 Co at 1.92 Å and 6 Li at 1.96 to 2.12 Å", "O4": "5 Li (1 at 1.87, 2 at 1.88 and 2 at 1.97 Å) and 1 Co at 1.95 Å"}, "shortest_distances_of_other_pairs_Å": {"Li–Li": 2.27, "Li–Co": 2.53}, "lowest_mixture_of_other_formulas": [{"formula": "Li6CoO4", "space_group": "P4_2/nmc", "share_of_atoms": 0.524, "formation_energy_eV_per_atom": -1.903, "structure_is_from": "the Materials Project"}, {"formula": "Li2O", "space_group": "Fm-3m", "share_of_atoms": 0.286, "formation_energy_eV_per_atom": -2.031, "structure_is_from": "the Materials Project"}, {"formula": "LiCoO2", "space_group": "R-3m", "share_of_atoms": 0.191, "formation_energy_eV_per_atom": -1.699, "structure_is_from": "the Materials Project"}], "energy_above_that_mixture_meV_per_atom": 35}, "notes_on_the_results": {"notes": ["Through its 4 O, each Li shares edges with 3 to 6 Li and 0 to 1 Co, and corners with 8 to 12 Li (Li–O–Li 84 to 171°) and 2 to 4 Co. Through its 4 O, each Co shares edges with 4 Li, and corners with 14 Li.", "Another structure of this formula, one from the Materials Project in space group C222_1, lies 2 meV per atom above the crystal, which counts as a tie, and has nearly the same volume.", "The relaxed crystal is itself among the listed phases, one from OQMD.", "Occupations of the d shells' natural orbitals, out of 1 for each spin, with U = 2.3 eV on Co: Co1, majority 1.00 × 2, 0.99 × 3 and minority 0.99, 0.37, 0.25, 0.21, 0.19; Co2, majority 1.00 × 2, 0.99 × 3 and minority 0.99 × 2, 0.13, 0.12, 0.11.", "The electrons with a U may settle in several states, and this is the lowest that a search found in this cell."]}, "run_times": {"relaxation_and_ground_state": ["The learned potential PET-OMat, first guess at the structure, which DFT may not use (21 atoms): 10 s on 4 vCPUs (Intel Xeon).", "r²SCAN+U single point, 4 runs (21 atoms): from 17 s to 39 s (both of those: 48 k-points, spin-polarised) on 4 vCPUs (Intel Xeon), summing to 1.8 min.", "r²SCAN+U single point, 19 runs (spin-polarised): from 7 s (21 atoms, 128 k-points, light settings) to 63 s (42 atoms, 96 k-points) on 16 vCPUs, summing to 7.4 min.", "r²SCAN+U search for the lowest filling of the orbitals, 2 runs (spin-polarised, light settings): 34 s (42 atoms, 2×2×2 k-mesh) and 2.7 min (21 atoms, 16 k-points) on 4 vCPUs (Intel Xeon).", "r²SCAN+U relaxation (21 atoms, 120 k-points, spin-polarised, 7 steps): 16 s on 16 vCPUs (Intel Xeon).", "r²SCAN+U single point with band energies, 2 runs (42 atoms, 96 k-points, spin-polarised): 56 s (bands at 27 k-points) and 63 s (bands at 77 k-points) on 16 vCPUs.", "Together these used 2.9 vCPU-hours."]}}